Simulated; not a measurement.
{"formula": "Sn(SeO3)2", "space_group": "R3", "property": "band gap", "method": {"name": "HSE06, without phonons or spin–orbit coupling, but for the values that name the coupling", "program": "dft", "known_error": "In our tests on crystals other than halides to which it gave 4 to 6 eV, HSE06 missed 14 measured band gaps by 0.4 eV on average, nearly always too narrow, and 28 edges of absorption by as much, either way."}, "notes": ["HSE06's band edges were sought on its k-mesh, at points where the ground state's bands lie at or near their edges, and where its own levels pointed to a narrower gap. So a place that symmetry doesn't fix is usually taken from those bands, and is only rough.", "The change that spin–orbit coupling makes to the gap is from HSE06 made self-consistent with it.", "Coordinates of k are in the reciprocal axes of the conventional cell."], "caution": "The crystal's structure or ground state is in some doubt; see the notes after the results.", "values": {"band_gap_eV": 4.6, "gap_type": "indirect", "valence_top_at": "near k = (0.57, −0.29, 1.35)", "conduction_bottom_at": "zone-boundary point k = (0.5, 0, 0.5)", "least_direct_gap_eV": 4.7, "least_direct_gap_at": "near k = (0.34, 0.28, 0.95)", "band_gap_with_spin_orbit_eV": 4.57, "least_direct_gap_with_spin_orbit_eV": 4.65}, "structure": {"cell": {"a": 4.903, "c": 18.743}, "sites": [["Sn", "3a", 0, 0, 0], ["Se", "3a", 0, 0, 0.229], ["Se", "3a", 0, 0, 0.438], ["O", "9b", 0.0239, 0.3443, 0.0669], ["O", "9b", 0.0235, 0.679, 0.9334]], "relaxed_in": "r²SCAN+rVV10", "starting_structure": "a calculated one from the Alexandria database"}, "ground_state": {"method": "r²SCAN+rVV10", "program": "dft", "energy_above_hull_meV_per_atom": 62, "band_gap_eV": 3.61, "band_gap_with_spin_orbit_eV": 3.58, "magnetic_order": "none"}, "notes_on_the_results": {"notes": ["The remaining notes are on the crystal's structure and ground state.", "The crystal lies 62 meV per atom above another structure of this formula, one from the Materials Project in space group P2_1/c."]}, "run_times": {"this_property": ["HSE06 single point with band energies, 2 runs (9 atoms): 13 s (32 k-points, bands at 3 k-points) and 18 s (49 k-points, bands at 5 k-points) on 16 vCPUs (AMD EPYC).", "HSE06+SOC single point with band energies (9 atoms, 32 k-points, bands at 3 k-points): 2.5 min on 16 vCPUs (Intel Xeon).", "Together these used 48 vCPU-minutes."]}}